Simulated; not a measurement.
{"formula": "LaGaOSe2", "space_group": "Pca2_1", "property": "electronic permittivity and Born charges", "method": {"name": "HSE06 perturbation theory, with the ions held, on the structure from r²SCAN", "program": "dft", "known_error": "In our tests of HSE06 on 19 crystals without moments, the electronic permittivity was typically 2% from the measured one, and at worst 35% too low."}, "notes": ["Those differ slightly, which adds to the error of any difference between the runs, and can by itself fail a check.", "The indices and the reflectance, at normal incidence, hold well below the gap and above the vibrations, and the polarisability is by Clausius and Mossotti's relation. A single permittivity is a mean over directions, and the single index and the reflectance follow from the mean electronic permittivity. The principal indices are listed lowest first, and the birefringence is their spread.", "Tensors have x along a and y in the plane of a and b, and a Born tensor is that of the atom at its site's listed position, with a row for each direction of the field. An element's sites are numbered in the structure's order.", "The structure's stability wasn't tested in HSE06.", "The remaining notes are on the crystal's structure and ground state.", "The gap in r²SCAN is typically 20 to 30% too narrow, by our tests."], "caution": "Some of these results are doubtful; see the notes after them.", "structure": {"cell": {"a": 6, "b": 12.294, "c": 5.978}, "sites": [["La", "4a", 0.0025, 0.0953, 0], ["Ga", "4a", 0.0787, 0.3985, 0.4099], ["O", "4a", 0.2507, 0.9986, 0.7469], ["Se", "4a", 0.0068, 0.7795, 1.0021], ["Se", "4a", 0.0279, 0.4155, 1.0062]], "relaxed_in": "r²SCAN", "starting_structure": "a calculated one from the Materials Project"}, "values": {"electronic_permittivity": 6.02, "refractive_index": 2.45, "principal_refractive_indices": [2.414, 2.465, 2.483], "birefringence": 0.069, "reflectance_below_the_gap": 0.177, "electronic_polarisability_Å3_per_formula_unit": 16.5, "electronic_permittivity_tensor": [[5.83, 0, 0], [0, 6.16, 0], [0, 0, 6.08]], "born_charges_e": [{"site": "La", "mean": 4.6, "tensor": [[4.51, 0.02, -0.01], [-0.05, 4.77, -0.04], [0.01, 0.02, 4.51]]}, {"site": "Ga", "mean": 2.55, "tensor": [[2.43, -0.33, -0.06], [0.27, 2.5, -0.28], [0.38, 0.33, 2.72]]}, {"site": "O", "mean": -3.25, "tensor": [[-3.13, -0.05, 0.08], [-0.05, -3.5, 0.01], [-0.01, 0.01, -3.11]]}, {"site": "Se1", "mean": -2.03, "tensor": [[-1.93, -0.29, -0.03], [-0.2, -2.2, -0.19], [0.01, -0.11, -1.96]]}, {"site": "Se2", "mean": -1.87, "tensor": [[-1.88, 0.55, 0.18], [0.23, -1.58, 0.23], [0.16, 0.41, -2.16]]}]}, "ground_state": {"method": "r²SCAN", "program": "dft", "energy_above_hull_meV_per_atom": 0, "magnetic_order": "none"}, "notes_on_the_results": {"notes": ["The field's k-mesh was a little too coarse. So HSE06's response is corrected by two thirds of the change that r²SCAN shows from that mesh to a converged one, since HSE06's electronic permittivity changed by about that share in our tests. Uncorrected, the mean electronic permittivity is 5.92."]}, "run_times": {"this_property": ["HSE06 single point (20 atoms, 12 k-points): 51 s on 16 vCPUs (AMD EPYC).", "HSE06 DFPT permittivity and Born charges with their ground state (20 atoms, 12 k-points): 16 min on 32 vCPUs (AMD EPYC).", "r²SCAN DFPT permittivity and Born charges with their ground state (20 atoms, 12 k-points): 2.1 min on 16 vCPUs (AMD EPYC).", "r²SCAN DFPT permittivity and Born charges with their ground state (20 atoms, 48 k-points, further k-points of its own for the field's response): 58 s on 16 vCPUs (AMD EPYC).", "Together these used 9.6 vCPU-hours."]}}